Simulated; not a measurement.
{"formula": "C6H4KNO3", "space_group": "P2_1/c", "property": "one free layer's structure and bands, and the energy to peel it off the crystal", "method": {"name": "r²SCAN+rVV10, with HSE06 for the gap that is marked so", "program": "dft", "known_error": "In our tests its exfoliation energies lay within the wide scatter of measurements for three crystals and 35% under the one measurement for a fourth, the gaps of 11 monolayers were on average a fifth narrower than tunnelling spectra give on a substrate (which itself narrows them), and the ionisation energies of three dichalcogenides were within 0.15 eV of the usual values on a substrate, so that with the narrow gaps their affinities came out 0.4 to 0.6 eV too large, while wide-gap BN's ionisation energy was 1.5 eV too small. Those tests were all without HSE06."}, "notes": ["Here k is in the reciprocal vectors of the layer's cell.", "The layer's values leave out spin–orbit coupling.", "The shortest contact between the crystal's layers is H–H.", "The layer was relaxed with about 14 Å of vacuum between its images, keeping its symmetry, and wasn't tested for distortions or unstable vibrations. Its cell is converged to about 0.3% by its stress, with any steps made between relaxations in fixed cells.", "The space group and the ground state are the bulk crystal's, as are the sizes of the errors in the later notes, though their warnings about the method hold for the layer too.", "The remaining notes are on the crystal's structure and ground state.", "The gap in r²SCAN+rVV10 is typically 20 to 30% too narrow, by our tests."], "caution": "Some of these results are doubtful; see the notes after them.", "structure": {"free_layer": {"layer_group_in_its_standard_setting": "p-1", "cell": {"a": 3.58, "b": 7.523, "gamma": 96.75}, "columns": ["element", "x", "y", "height_Å"], "atoms": [["K", 0.9529, 0.7927, -0.589], ["K", 0.0471, 0.2073, 0.589], ["C", 0.1246, 0.2203, -5.051], ["C", 0.1523, 0.0395, -4.745], ["C", 0.2364, 0.3485, -4.119], ["C", 0.2887, 0.9903, -3.539], ["C", 0.3845, 0.3018, -2.878], ["C", 0.4118, 0.117, -2.514], ["C", 0.5882, 0.883, 2.514], ["C", 0.6155, 0.6982, 2.878], ["C", 0.7113, 0.0097, 3.539], ["C", 0.7636, 0.6515, 4.119], ["C", 0.8477, 0.9605, 4.745], ["C", 0.8754, 0.7796, 5.051], ["O", 0.4323, 0.5982, -2.265], ["O", 0.521, 0.0642, -1.386], ["O", 0.6996, 0.4167, -1.007], ["O", 0.3004, 0.5834, 1.007], ["O", 0.479, 0.9358, 1.386], ["O", 0.5677, 0.4018, 2.265], ["N", 0.5087, 0.4431, -2.012], ["N", 0.4913, 0.5569, 2.012], ["H", 0.0128, 0.2573, -6.004], ["H", 0.0626, 0.937, -5.478], ["H", 0.2202, 0.4888, -4.313], ["H", 0.3128, 0.851, -3.323], ["H", 0.6872, 0.149, 3.323], ["H", 0.7798, 0.5112, 4.313], ["H", 0.9374, 0.063, 5.478], ["H", 0.9872, 0.7427, 6.004]], "relaxed_in": "r²SCAN+rVV10"}, "bulk_crystal": {"cell": {"a": 3.586, "b": 23.703, "c": 8.037, "beta": 110.19}, "sites": [["K", "4e", 0.1628, 0.0257, 0.2072], ["C", "4e", 0.0826, 0.7121, 0.7157], ["C", "4e", 0.1115, 0.6729, 0.8447], ["C", "4e", 0.0842, 0.1205, 0.6986], ["C", "4e", 0.1382, 0.1989, 0.9619], ["C", "4e", 0.3042, 0.1046, 0.8808], ["C", "4e", 0.3211, 0.1478, 0.008], ["O", "4e", 0.1675, 0.5961, 0.0963], ["O", "4e", 0.2827, 0.0424, 0.5811], ["O", "4e", 0.4631, 0.0567, 0.9311], ["N", "4e", 0.0649, 0.0847, 0.5569], ["H", "4e", 0.2263, 0.7528, 0.7496], ["H", "4e", 0.1614, 0.23, 0.0639], ["H", "4e", 0.2768, 0.6816, 0.9829], ["H", "4e", 0.4932, 0.1384, 0.1451]], "relaxed_in": "r²SCAN+rVV10", "starting_structure": "a measured one from the Crystallography Open Database"}}, "values": {"exfoliation_energy_meV_per_Å2": 11.3, "exfoliation_energy_meV_per_atom": 10, "layer_band_gap_eV": 1.95, "layer_gap_is_direct": null, "layer_least_direct_gap_eV": 2.01, "layer_least_direct_gap_at": "a point near k = (0.27, 0.14)", "layer_band_gap_hse06_eV": 2.65, "layer_ionisation_energy_eV": 4.88, "layer_electron_affinity_eV": 2.93, "layer_magnetic_order": "none", "layer_thickness_between_outermost_nuclei_Å": 12.01, "layer_strain_when_freed_percent": {"least": -1.2, "greatest": 0.1}, "layer_spacing_in_the_crystal_Å": 11.85, "shortest_contact_between_layers_Å": 2.23}, "ground_state": {"method": "r²SCAN+rVV10", "program": "dft", "energy_above_hull_meV_per_atom": 417, "magnetic_order": "none"}, "notes_on_the_results": {"notes": ["The layer's gap comes out indirect, with its valence top at a point near k = (0.19, 0.11) and its conduction bottom at k = (0.5, 0), but by under 0.1 eV, too little for the method to settle.", "In HSE06, by the DFT code, at the same positions and without spin–orbit coupling, the layer's gap is 2.65 eV, direct or nearly so. The crystal's gap in HSE06 is 2.63 eV."]}, "run_times": {"this_property": ["r²SCAN+rVV10 single point, 5 runs: from 7 s (30 atoms, 21 k-points, cell with vacuum) to 28 s (60 atoms, 42 k-points) on 16 vCPUs (AMD EPYC), summing to 80 s.", "r²SCAN+rVV10 relaxation in a fixed cell, 5 runs (30 atoms, 21 k-points, cell with vacuum): from 12 s (7 steps) to 17 s (8 steps) on 16 vCPUs (AMD EPYC), summing to 68 s.", "r²SCAN+rVV10 single point with band energies, 2 runs (30 atoms, 21 k-points, cell with vacuum): 16 s (bands at 44 k-points) and 18 s (bands at 66 k-points) on 16 vCPUs (AMD EPYC).", "HSE06 single point with band energies, 2 runs (bands at 3 k-points): 22 s (30 atoms, 18 k-points, cell with vacuum) and 32 s (60 atoms, 21 k-points) on 32 vCPUs (AMD EPYC).", "Together these used 77 vCPU-minutes."]}}